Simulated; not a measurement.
{"formula": "Y7BiSe5", "space_group": "Cmcm", "property": "Bader charges", "method": {"name": "r²SCAN+rVV10, with Bader's analysis of the density", "program": "our DFT code", "known_error": "In our tests on over 100 crystals, our DFT code's and VASP's mean charges of an element differed by 0.01 e in the median, and by about 0.3 e at most, in perchlorates, where our DFT code's match a calculation with all the electrons."}, "notes": ["Sites are numbered by element in the order of the structure's list, and are given only where an element's atoms differ by 0.05 e or more.", "A Bader charge is not an oxidation state: in a salt it's usually smaller, and in an alloy it also counts how the atoms share the space.", "Our own script averages the atoms' charges, and gives any maximum of the density on a bond between two like atoms of a non-metal or metalloid to those atoms.", "Electrons between the atoms, as in an electride, count as an atom's unless the density has a maximum there.", "The values leave out spin–orbit coupling."], "caution": "The crystal's structure or ground state is in some doubt; see the notes after the results.", "structure": {"cell": {"a": 4.079, "b": 13.358, "c": 24.143}, "sites": [["Y", "4c", 0, 0.4814, 0.25], ["Y", "8f", 0, 0.0968, 0.6171], ["Y", "8f", 0, 0.1832, 0.1764], ["Y", "8f", 0, 0.3611, 0.5367], ["Bi", "4c", 0, 0.8075, 0.25], ["Se", "4a", 0, 0, 0], ["Se", "8f", 0, 0.2759, 0.0708], ["Se", "8f", 0, 0.4528, 0.6405]], "relaxed_in": "r²SCAN+rVV10", "starting_structure": "a calculated one from the Alexandria database"}, "values": {"mean_charges_e": {"Y": 1.5, "Bi": -2.12, "Se": -1.68}, "charges_of_unlike_sites_e": {"Y1": 1.38, "Y2": 1.58, "Y3": 1.26, "Y4": 1.73, "Se1": -1.54, "Se2": -1.7, "Se3": -1.72}, "mean_basin_volumes_Å3": {"Y": 18.2, "Bi": 44.5, "Se": 31.5}}, "ground_state": {"method": "r²SCAN+rVV10", "program": "our DFT code", "energy_above_hull_meV_per_atom": 1, "magnetic_order": "ferromagnetic", "kind_of_order_is_decided_in_this_method": false}, "notes_on_the_results": {"notes": ["The remaining notes are on the crystal's structure and ground state.", "The magnetic order is undecided, since the lowest states are too close to rank with confidence. DFT often gives a metal weak moments that the real one lacks, so this one's may not be real."]}, "run_times": {"this_property": ["Our DFT code, r²SCAN+rVV10 single point with Bader charges (26 atoms, 160 k-points, spin-polarised): 5.1 min on 16 vCPUs (Intel Xeon)."]}}